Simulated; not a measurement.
{"formula": "BaMn2P2", "space_group": "I4/mmm", "property": "sound speeds, the Debye temperature, and rough estimates of the thermal conductivity", "method": {"name": "Christoffel's equation for sound, starting from the crystal as relaxed in MS2", "program": "VASP 6.6.1", "run_in": "MS2", "by_quantity": ["Debye temperature, longitudinal speed of sound, transverse speed of sound: MS2, from the elastic constants"], "in_general": "The elastic constants, from strained cells in the ground state's own method, give the speeds and the Debye temperature. Cahill's model gives the conductivity of a glass, and Slack's formula a rough one for the crystal, with no scattering calculated and the anharmonicity guessed from Poisson's ratio. In our test on 51 measured crystals, with r²SCAN's elastic constants, Slack's was typically off by a factor of 2.6, either way. The ground state's own program gives the stresses. Our own scripts fit the elastic constants to them, and apply the published formulas."}, "structure": {"cell": {"a": 3.981, "c": 13.021}, "sites": [["Ba", "2a", 0, 0, 0], ["Mn", "4d", 0, 0.5, 0.25], ["P", "4e", 0, 0, 0.3551]], "relaxed_in": "MS2", "starting_structure": "a measured one from the Crystallography Open Database"}, "values": {"longitudinal_sound_speed_of_a_polycrystal_in_km/s": 4.62, "shear_sound_speed_of_a_polycrystal_in_km/s": 2.76, "Debye_mean_of_the_sound_speeds_in_km/s": 3.04, "highest_sound_speed_in_any_direction_in_km/s": 4.95, "lowest_sound_speed_in_any_direction_in_km/s": 2.55, "acoustic_impedance_of_a_polycrystal_in_MRayl": 23.0, "Debye_temperature_from_the_elastic_constants_in_K": 330, "least_lattice_thermal_conductivity_at_300_K_by_Cahill's_model_in_W/(m_K)": 0.7, "lattice_thermal_conductivity_at_300_K_by_Slack's_formula_in_W/(m_K)": 12.1}, "notes_on_the_results": {"notes": ["Sound, from the elastic constants by VASP's MS2: in a polycrystal 4.62 km/s lengthwise and 2.76 in shear, from a bulk modulus of 55.3 GPa, a shear modulus of 38.0 GPa and a density of 4.97 g/cm³. Its acoustic impedance is 23.0 MRayl.", "The three waves' speeds in km/s are 4.95, 2.95 and 2.55 along a; 4.34, 2.55 and 2.55 along c. Over all directions they range from 2.55 to 4.95.", "Debye temperature: 330 K, from a mean speed of 3.04 km/s, which is over the single crystal's directions and weights the slowest waves most.", "Cahill's model gives 0.70 W/(m K) at 300 K for the conductivity that its lattice would have as a glass, which is roughly the least that it could have.", "Slack's formula gives 12 W/(m K) at 300 K, for 5 atoms in the primitive cell and a Grüneisen parameter of 1.37, which is only guessed from Poisson's ratio, 0.22. No scattering of phonons was calculated."]}, "run_times": {"this_calculation": ["The learned potential PET-OMat, finite-difference Hessian to precondition DFT's relaxation, 5 runs (5 atoms): 13 to 14 s each on 4 vCPUs (AMD EPYC), summing to 69 s.", "VASP, MS2 relaxation in a fixed cell for the elastic constants, 5 runs (5 atoms, 17×17×17 k-mesh, spin-polarised): from 15 min (2 steps) to 2.1 h (5 steps) on 32 vCPUs (AMD EPYC), summing to 4.7 h.", "Together these used 150 vCPU-hours."]}}